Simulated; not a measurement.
{"formula": "Ni2RuAl3", "space_group": "P4/mmm", "property": "Mössbauer parameters", "of": {"nucleus": "99Ru"}, "method": {"name": "r²SCAN", "program": "dft", "known_error": "In our tests its isomer shifts missed 11 measured ones by 0.06 mm/s on average, of a range of 1.9."}, "notes": ["The parameters are for atoms at rest. Velocities are for the γ ray of 89.4 keV. The coupling is eQVzz, for the excited level's tabulated quadrupole moment Q of +231 mb (Stone, IAEA, INDC(NDS)-0833, 2021).", "The isomer shift is against Ru metal, from the density at the nucleus by a straight line that is fitted to the measured shifts of 11 sites. Four of those are complex ions, which we calculated in salts of our own choice. We haven't compared this nucleus's calculated couplings with measured ones."], "values": {"sites": {"Ru": {"isomer_shift_mm_per_s": -0.38, "quadrupole_coupling_mm_per_s": 0.38, "Vzz_1e21_V_per_m2": 4.96, "asymmetry": 0, "Vzz_axis": "along c"}}}, "structure": {"cell": {"a": 2.969, "c": 8.393}, "sites": [["Ni", "2g", 0, 0, 0.3412], ["Ru", "1a", 0, 0, 0], ["Al", "1d", 0.5, 0.5, 0.5], ["Al", "2h", 0.5, 0.5, 0.1685]], "relaxed_in": "r²SCAN", "starting_structure": "a calculated one from the Alexandria database"}, "ground_state": {"method": "r²SCAN", "program": "dft", "energy_above_hull_meV_per_atom": 33, "magnetic_order": "none"}, "notes_on_the_results": {"notes": ["By Löwdin's projections, Ru's d orbitals hold 7.71 electrons, and dxy + dx²−y² − (dxz + dyz)/2 − dz² is −0.03, with z along the axis of Vzz. These counts move charge from anions to cations, so they compare only between sites with like neighbours, and to about 0.03 electron. A positive imbalance makes Vzz more positive, but uneven p orbitals, which aren't counted, often outweigh it."]}, "run_times": {"this_property": ["r²SCAN single point with electric field gradients (6 atoms, 5,292 k-points): 10 s on 16 vCPUs (AMD EPYC).", "r²SCAN single point with electric field gradients (6 atoms, 2,420 k-points): 17 s on 4 vCPUs (AMD EPYC).", "r²SCAN single point (6 atoms, 1,152 k-points): 13 s on 4 vCPUs (AMD EPYC).", "Together these used 4.7 vCPU-minutes."]}}